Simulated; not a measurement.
{"formula": "MnGaTaO6", "space_group": "P4_2nm", "property": "orbital make-up of the electronic states", "method": {"name": "r²SCAN+U (U = 1.7 eV on Mn), with Löwdin's projections of the states", "program": "our DFT code", "known_error": "In our tests on eleven compounds of Cr to Ni, VASP's U, which acts on other orbitals than our DFT code's, gave the d states 1 to 9 points more of the valence edge, in one made the lowest empty state another band's, and moved the d states' centre up by up to 0.4 eV and the anion's p down by up to 0.6 in the five where those were compared, while another choice of orbitals often changes a share by 10 to 60% of itself."}, "notes": ["Our DFT code projects the states on free atoms' orbitals, made orthogonal by Löwdin's method, and our own script averages over energy, so counts and shares are approximate.", "A shell's centre is the mean energy of the middle 80% of its filled states, over all its element's atoms, and its marks are the means around their 10% and 90% points. Its count includes its share of the bonds, so a formally empty shell has one too.", "What a shell has below the lowest energy that is counted, as in the 2s bands of N, O and F, is left out, so its count can be short.", "Energies are from the valence-band top, and states are counted down to −12 eV, or −17 for Ga 4s. A shell may have gaps between its marks, so its centre is a mean and needn't be a level. Weight in a distant band can pull a mark far out, and the centre too.", "The U lowers the filled states of the shell that it acts on and raises the empty ones, so these figures depend on its size.", "The shares of the highest filled and the lowest empty state are means over any states that are degenerate with them. Those within 0.3 eV can differ, since a flatter band nearby can outweigh that state.", "The rest of the states lies in shells that aren't named, such as most elements' outer s, or in no orbital, as between the atoms. Most metals' empty p shells aren't projected on, so their neighbours' counts and shares take in part of that weight.", "These states are calculated without spin–orbit coupling, which would split Ta 5d.", "The remaining notes are on the crystal's structure and ground state.", "In our tests on oxides, the gap in r²SCAN with a U missed measured ones by 0.5 eV on average, and was about as often too wide as too narrow.", "r²SCAN+U can choose the wrong magnetic order, or give one to a crystal that really has none."], "structure": {"cell": {"a": 4.565, "c": 8.905}, "sites": [["Mn", "2a", 0, 0, 0], ["Ga", "2a", 0, 0, 0.3319], ["Ta", "2a", 0, 0, 0.6653], ["O", "4c", 0.1912, 0.1912, 0.1617], ["O", "4c", 0.1933, 0.1933, 0.8374], ["O", "4c", 0.2044, 0.2044, 0.5012]], "relaxed_in": "r²SCAN+U (U = 1.7 eV on Mn)", "starting_structure": "a calculated one from the Alexandria database"}, "values": {"filled_shells": {"Mn 3d": {"electrons_per_atom": 4.7, "centre_eV": -4.26, "lower_mark_eV": -6.1, "upper_mark_eV": -1.7}, "Ga 4s": {"electrons_per_atom": 0.5, "centre_eV": -6.4, "lower_mark_eV": -7.3, "upper_mark_eV": -3.5}, "Ga 4p": {"electrons_per_atom": 0.7, "centre_eV": -4.44, "lower_mark_eV": -6.1, "upper_mark_eV": -2.1}, "Ta 5d": {"electrons_per_atom": 2.2, "centre_eV": -4.21, "lower_mark_eV": -6.4, "upper_mark_eV": -1.9}, "O 2p": {"electrons_per_atom": 4.9, "centre_eV": -2.96, "lower_mark_eV": -5.8, "upper_mark_eV": -0.9}}, "shares_within_0.3_eV_of_the_valence_band_top_percent": {"O 2p": 98, "Mn 3d": 1, "the rest": 1}, "shares_within_0.3_eV_of_the_conduction_band_bottom_percent": {"Mn 3d": 49, "O 2p": 28, "Ta 5d": 14, "the rest": 8}, "shares_of_the_highest_filled_state_percent": {"O 2p": 99}, "shares_of_the_lowest_empty_state_percent": {"Mn 3d": 51, "O 2p": 24, "Ta 5d": 17, "the rest": 8}}, "ground_state": {"method": "r²SCAN+U", "program": "our DFT code", "energy_above_hull_meV_per_atom": 26, "magnetic_order": "antiferromagnetic"}, "run_times": {"this_property": ["Our DFT code, r²SCAN+U single point with density of states (36 atoms, 4×4×4 k-mesh, 9×9×9 k-mesh for the density of states, spin-polarised): 1.9 min on 16 vCPUs (AMD EPYC)."]}}